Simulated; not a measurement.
{"formula": "Li2UF6", "space_group": "P-31m", "property": "refractive index and optical absorption", "method": {"name": "r²SCAN+U by independent particles, moved to HSE06's gap, without excitons, local fields, phonons or spin–orbit coupling", "program": "dft", "known_error": "We have no test on magnets, and in our tests on 54 other crystals with direct gaps over 1.2 eV, it missed the refractive index measured below the gap by 3% on average."}, "notes": ["In a magnet one shift for all transitions is crude, and those within an ion's own shell, which colour many such crystals, are missing. With uranium, spin–orbit coupling could lower the edge by anything from almost nothing to about 1.2 eV, and no value from this spectrum is corrected for that. If p, d or f levels of uranium form a band edge, spin–orbit coupling mixes them, which can brighten a weak or forbidden transition, though not one that parity forbids, and can shrink the spread between polarisations. r²SCAN+U misplaces the f levels of uranium, so the transitions from or to them are unreliable.", "Spin–orbit coupling, which is left out, splits a partly filled f shell, and may change the gap and this spectrum markedly.", "The onsets share the error of HSE06's gap. We have no test on such magnets, and in our tests on four magnetic dioxides of actinides HSE06 missed the measured gap by 0.3 eV on average.", "Coordinates of k are in the reciprocal axes of the conventional cell.", "The remaining notes are on the crystal's structure and ground state.", "The ground state's moments on uranium are the spins alone, without the orbital moments that spin–orbit coupling brings. The real moments on uranium, and their order, may be quite different, or they may vanish.", "In our tests on UO₂, CeO₂ and CeF₃, the gap in r²SCAN+U was about 1 to 3 eV too narrow (against the measured gaps in Chen and Kaltsoyannis, J. Phys. Chem. C 126, 11426, 2022; Lukens et al., Chemical Science, 2023; and Itoh et al., Journal of Luminescence, 2009).", "With spin–orbit coupling a gap in r²SCAN+U is usually too narrow, so it needn't be nearer the real one than the gap without.", "r²SCAN+U can choose the wrong magnetic order, or give one to a crystal that really has none."], "caution": "The crystal's structure or ground state is in some doubt; see the notes after the results.", "structure": {"cell": {"a": 5.029, "c": 4.955}, "sites": [["Li", "2c", "1/3", "2/3", 0], ["U", "1b", 0, 0, 0.5], ["F", "6k", 0.3471, 0, 0.2296]], "relaxed_in": "r²SCAN+U (U = 1 eV on uranium)", "starting_structure": "a calculated one from the Alexandria database"}, "values": {"refractive_index_at_long_wavelengths": 1.54, "electronic_permittivity": 2.36, "refractive_index_at_589_nm": 1.55, "refractive_index_at_589_nm_by_polarisation": {"across c": 1.54, "along c": 1.55}, "birefringence_at_long_wavelengths": 0.01, "birefringence_at_589_nm": 0.011, "abbe_number": 70, "onset_of_direct_absorption_at_1_per_μm_eV": 6.81, "onset_above_band_gap_eV": 3.15, "onset_of_direct_absorption_at_10_per_μm_eV": 6.99, "direct_absorption_at_589_nm_per_μm": 0, "efficiency_of_an_ideal_solar_cell_0.5_μm_thick_by_direct_absorption_percent": 0.0}, "ground_state": {"method": "r²SCAN+U", "program": "dft", "energy_above_hull_meV_per_atom": 21, "magnetic_order": "ferromagnetic", "kind_of_order_is_decided_in_this_method": false}, "notes_on_the_results": {"notes": ["Every transition is moved up by 1.43 eV, which makes the least direct gap 3.67 eV, as in HSE06. That is also its band gap, to within 0.02 eV.", "The transition across r²SCAN+U's least direct gap, at a point near k = (0.54, −0.25, 0.3), is forbidden or nearly so: its Kane energy 2|p|²/m is under 0.01 eV. No transition at that point up to 3.0 eV higher has a mean Kane energy of 1 eV.", "Direct absorption that is under 1 per μm, but can still matter in a thick piece, begins at the least direct gap of 3.67 eV.", "Some polarisation reaches 1 per μm at 6.80 eV, and at 6.89 eV all of them do, a spread of 0.09 eV. By axis, it is first reached at 6.80 eV across c and 6.89 eV along c.", "Up to 11 eV, the mean ε₂, smoothed by 0.1 eV, has peaks of 1.6 at 7.1 eV, 1.2 at 9.4 eV and 1.2 at 10.2 eV.", "The remaining notes are on the crystal's structure and ground state.", "The magnetic order is undecided, since the lowest states are too close to rank with confidence."]}, "run_times": {"this_property": ["HSE06 single point with band energies, 2 runs (9 atoms, 80 k-points, bands at 5 k-points, spin-polarised): 45 to 50 s each on 16 vCPUs (AMD EPYC).", "PBEsol+U single point, 2 runs (9 atoms, 3×3×3 k-mesh, spin-polarised): 3 to 5 s each on 4 vCPUs.", "PBEsol+U search for the lowest filling of the orbitals (9 atoms, 3×3×3 k-mesh, spin-polarised, light settings): 6 s on 4 vCPUs (AMD EPYC).", "r²SCAN+U single point with independent-particle optics, 2 runs (9 atoms, 8×8×8 k-mesh, spin-polarised): 45 s (1 k-point for the optics, 25 empty bands) and 14 min (38 empty bands, k·p interpolation between the k-points) on 4 vCPUs (Intel Xeon).", "Together these used 85 vCPU-minutes."]}}